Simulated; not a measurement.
{"subject": "A step of wet etching: the Si–O bond of SiF₃–OSiH₃, attacked in water by water, with 4 further water molecules", "context": "The cluster is a free molecule that stands for one site of SiO₂, with no lattice to hold it. The etchant is met in rinses and every aqueous bath. Clusters and etchants are crossed systematically, so this needn't be a workable etch, and one step's rate isn't a film's etch rate.", "cluster_smiles": "F[Si:1](F)(F)[O:2][SiH3]", "etchant_smiles": "[OH2:3]", "numbered_atoms": "1 is the centre, 2 leaves it, and 3 or an atom like it attacks. Protons on N, O, S and halogens are free to move, so the names are of the starting forms.", "total_charge": 0, "method": {"search": "A learned potential (OrbMol-v2), with a correction for the solvent that we fitted to DFT, searched at random for the complexes, intermediates and saddles, with protons passing directly or by way of the other molecules. It kept only paths on which the named etchant breaks the named bond, though a water may bind the centre too, and which leave the cluster's other bonds whole. So an attack by another of the molecules, on another bond or on a capping group may be faster. Most of that search ran on a quicker network that we taught to copy the potential, which then refined the lowest. All structures are closed shells, so no path by way of radicals, or of the solid's own electrons and holes, was searched.", "structures_and_vibrations": "B3LYP-D4 in PySCF, in a C-PCM continuum of water with SMD's radii (but at least 2 Å for metals), then converged the lowest candidates, followed each saddle downhill to both its ends by relaxations in short steps, and gave the vibrations, by differences of its forces. Its basis is def2-SVP on H to F, and def2-TZVP on heavier atoms without the main groups' f functions, with diffuse functions on N, chalcogens and halogens. Every structure, vibration and energy here is from DFT or beyond. ", "energies": "Final energies are single points by PySCF, in the def2-TZVPD basis with density fitting, in SMD's continuum of water at 25 °C, with SMD18's radii for Br and I and at least 2 Å for each metal. Elements past Kr have def2's scalar-relativistic core potentials, and there is no other relativity, no spin–orbit coupling and no counterpoise correction. The second continuum is C-PCM, with 1.2 times the van der Waals radii (1.32 Å for H, and at least 2.4 Å for metals) and no surface tensions. The values in a vacuum are on the same structures. There most ions with two or more negative charges don't bind their last electrons, which only the basis holds in. CCSD(T) is a composite estimate of its basis limit in a vacuum, with ωB97M-V's solvation energy added: Hartree–Fock in quadruple zeta, MP2's correlation extrapolated from triple and quadruple zeta (both by PySCF), and Psi4's DLPNO-CCSD(T) less its local MP2 in triple zeta, with its normal cut-offs, but for a tight one on pairs and looser ones on triples. The bases are jun-cc-pV(n+d)Z for H, B to F and Al to Cl, cc-pwCVnZ for the d block, and aug-cc-pwCVnZ less its highest diffuse shell for the heavier p block, with core potentials from Cu on. The d block's outer cores and the heavier p block's d shells are correlated, and other cores are frozen. On 14 small reactions of ours, the local approximation was 0.014 eV (0.6% of their mean size) from canonical CCSD(T) on average, and at most 0.04 eV (3%), and bound every complex a little too weakly.", "charges_and_bond_orders": "Charges, Wiberg's bond orders (both in intrinsic atomic orbitals) and frontier levels are ωB97M-V's in SMD. Atoms are numbered by their lines in that point's own structure, and angles are in degrees.", "free_energies": "A free energy adds to each method's energy the zero-point and thermal terms of a rigid rotor and harmonic oscillator, with Grimme's free-rotor entropy for soft modes, at 1 mol/L. Each state is the lowest arrangement that was found for it, with no symmetry number or entropy of conformers, so values are for one bond. Changes of conformer and of hydrogen bonds, the moves of protons away from an intermediate's centre or within the reactants' and products' complexes, and a metal's uptake of water are all taken to be fast.", "barriers_and_rates": "The barrier is the largest rise in free energy along the path, from the separate reactants, their complex, or any intermediate that is reached before that rise's top. B3LYP-D4, with estimated thermal terms, judges which minima off the path are so reached. But where such a minimum seemed deep enough to raise the barrier, and its way in lay within about 30 kJ/mol of that top, ωB97M-V at 25 °C settles it for all methods. Every method's barrier is along the path that is lowest by ωB97M-V, which needn't be its own lowest. Rates are Eyring's, with no tunnelling or recrossing. The continuum is that of pure water at 25 °C at every temperature, which is a rough stand-in for a hot or concentrated bath, and its own entropy is counted in the energy. Bringing molecules together costs a gas's entropy here, so a barrier from the separate reactants probably grows too fast with temperature, by roughly 15 kJ/mol in 100 K, and these rates give no reliable activation energy."}, "known_errors": "These calculations missed their check against measurements, in every method. On 31 measured rates of molecules in water, ωB97M-V's barriers are 13 kJ/mol (17%) off on average, which is over a hundredfold in rate. It orders 49 of 53 clearly different pairs of molecules' rates rightly, but its differences are about as far off as the measured ones are large. Against 19 etch rates of Si, Ge and their compounds, each taken as one site's barrier, it's 27 kJ/mol (30%) off, and orders only 16 of 21 clear pairs rightly, so it doesn't predict selectivities. Its 22 activation energies are 30 kJ/mol (51%) too low on average. No molecule tested an oxidation, fluoride's attack on Si, or any bond of Si or Ge but Si–O, and nothing tested HfO₂, ZrO₂, a low-k film or any III–V compound but AlN. For Si–O bonds, ωB97M-V's barriers are 13 kJ/mol (19%) too high on average for four methylsiloxanes with H₃O⁺ and OH⁻, but 30 (30%) too low against six etch rates of silica. In our own tests, three new searches in place of the one, with an earlier and less thorough way of following them up, moved 102 barriers by 4 kJ/mol (6%) on average, 13 of them by over 10, and by at most 26. Converging and vibrating the structures again in a triple-zeta basis on every atom moved 21 smaller cases' barriers by 1.2 kJ/mol (1.4%) on average, and by at most 4. The forces leave out the grid's response. Adding it, on a finer grid, moved 34 structures' free energies by 0.3 kJ/mol on average (0.4% of a typical barrier), and by at most 3.", "separate_reactants": {"about": "The zero of every level is the cluster alone at 1 mol/L, and the etchant together with its waters at 11.1 mol/L, which is pure water's 55.3 shared among such clusters, each in the continuum.", "cluster": {"centre": "Si2", "centre's_charge": 2.16, "centre's_neighbours": [{"atoms": "Si2–O5", "group": "O(Si), which leaves", "length_ang": 1.569, "bond_order": 0.81, "charge": -1.02, "hydrogen_bonds_accepted": 0}, {"atoms": "Si2–F1", "group": "F", "length_ang": 1.585, "bond_order": 0.66, "charge": -0.57, "hydrogen_bonds_accepted": 0, "angle_from_the_leaving_atom": 112}, {"atoms": "Si2–F3", "group": "F", "length_ang": 1.586, "bond_order": 0.66, "charge": -0.57, "hydrogen_bonds_accepted": 0, "angle_from_the_leaving_atom": 112}, {"atoms": "Si2–F4", "group": "F", "length_ang": 1.586, "bond_order": 0.66, "charge": -0.57, "hydrogen_bonds_accepted": 0, "angle_from_the_leaving_atom": 112}], "highest_filled_eV": -11.712, "lowest_empty_eV": 0.612}, "etchant_with_its_waters": {"molecules": "5 H₂O", "highest_filled_eV": -11.423, "imaginary_modes_counted_as_real_per_cm": ["6i"]}}, "mechanism": "associative: the centre takes a new group, and the bond breaks afterwards", "lowest_path_found": [{"point": "the reactants' complex", "molecules": "Si₂H₃OF₃ + 5 H₂O", "free_energy_at_25_C_kJ_per_mol": {"ωB97M-V": 25.7, "PBE0-D3(BJ)": 29.4, "r²SCAN-D4": 23.3, "LC-ωPBE-D3(BJ)": 30.2, "CCSD(T)": 30.1, "ωB97M-V in C-PCM": 30.3}, "energy_without_thermal_terms_by_ωB97M-V_kJ_per_mol": -28.1, "centre": "Si2", "centre's_charge": 2.12, "centre's_neighbours": [{"atoms": "Si2–O5", "group": "O(Si), which leaves", "length_ang": 1.58, "bond_order": 0.8, "charge": -1.02, "hydrogen_bonds_accepted": 0}, {"atoms": "Si2–F1", "group": "F", "length_ang": 1.584, "bond_order": 0.66, "charge": -0.56, "hydrogen_bonds_accepted": 0, "angle_from_the_leaving_atom": 115}, {"atoms": "Si2–F3", "group": "F", "length_ang": 1.585, "bond_order": 0.66, "charge": -0.57, "hydrogen_bonds_accepted": 0, "angle_from_the_leaving_atom": 115}, {"atoms": "Si2–F4", "group": "F", "length_ang": 1.595, "bond_order": 0.65, "charge": -0.58, "hydrogen_bonds_accepted": 0, "angle_from_the_leaving_atom": 108}]}, {"point": "saddle 1", "what": "Between the two ends of its descents, Si2–O11 forms.", "unstable_mode_per_cm": "129i", "that_mode_mostly_changes": ["Si2–O11"], "free_energy_at_25_C_kJ_per_mol": {"ωB97M-V": 31.3, "PBE0-D3(BJ)": 34.8, "r²SCAN-D4": 29.0, "LC-ωPBE-D3(BJ)": 34.5, "CCSD(T)": 39.8, "ωB97M-V in C-PCM": 38.4}, "energy_without_thermal_terms_by_ωB97M-V_kJ_per_mol": -26.2, "centre": "Si2", "centre's_charge": 2.08, "centre's_neighbours": [{"atoms": "Si2–O5", "group": "O(Si), which leaves", "length_ang": 1.596, "bond_order": 0.77, "charge": -1.02, "hydrogen_bonds_accepted": 0}, {"atoms": "Si2–F1", "group": "F", "length_ang": 1.598, "bond_order": 0.64, "charge": -0.57, "hydrogen_bonds_accepted": 0, "angle_from_the_leaving_atom": 118}, {"atoms": "Si2–F3", "group": "F", "length_ang": 1.625, "bond_order": 0.6, "charge": -0.6, "hydrogen_bonds_accepted": 0, "angle_from_the_leaving_atom": 101}, {"atoms": "Si2–F4", "group": "F", "length_ang": 1.599, "bond_order": 0.64, "charge": -0.57, "hydrogen_bonds_accepted": 0, "angle_from_the_leaving_atom": 119}, {"atoms": "Si2–O11", "group": "OH₂", "length_ang": 2.27, "bond_order": 0.22, "charge": -0.71, "hydrogen_bonds_accepted": 1, "angle_from_the_leaving_atom": 87}]}, {"point": "intermediate 1", "what": "an adduct", "molecules": "Si₂H₅O₂F₃ + 4 H₂O", "free_energy_at_25_C_kJ_per_mol": {"ωB97M-V": 12.0, "PBE0-D3(BJ)": 12.0, "r²SCAN-D4": 2.3, "LC-ωPBE-D3(BJ)": 10.3, "CCSD(T)": 25.5, "ωB97M-V in C-PCM": 23.5}, "energy_without_thermal_terms_by_ωB97M-V_kJ_per_mol": -53.1, "centre": "Si2", "centre's_charge": 2.02, "centre's_neighbours": [{"atoms": "Si2–O5", "group": "O(Si), which leaves", "length_ang": 1.657, "bond_order": 0.68, "charge": -1.02, "hydrogen_bonds_accepted": 1}, {"atoms": "Si2–F1", "group": "F", "length_ang": 1.633, "bond_order": 0.61, "charge": -0.59, "hydrogen_bonds_accepted": 0, "angle_from_the_leaving_atom": 120}, {"atoms": "Si2–F3", "group": "F", "length_ang": 1.676, "bond_order": 0.53, "charge": -0.64, "hydrogen_bonds_accepted": 0, "angle_from_the_leaving_atom": 92}, {"atoms": "Si2–F4", "group": "F", "length_ang": 1.689, "bond_order": 0.52, "charge": -0.63, "hydrogen_bonds_accepted": 0, "angle_from_the_leaving_atom": 93}, {"atoms": "Si2–O10", "group": "OH₂", "length_ang": 1.728, "bond_order": 0.57, "charge": -0.74, "hydrogen_bonds_accepted": 0, "angle_from_the_leaving_atom": 118}]}, {"point": "saddle 2", "what": "Between the two ends of its descents, H21 moves from O10 to O7.", "unstable_mode_per_cm": "466i", "that_mode_mostly_changes": ["O7–H21", "O10–H21"], "free_energy_at_25_C_kJ_per_mol": {"ωB97M-V": 10.3, "PBE0-D3(BJ)": 8.7, "r²SCAN-D4": -2.1, "LC-ωPBE-D3(BJ)": 7.4, "CCSD(T)": 25.8, "ωB97M-V in C-PCM": 22.5}, "energy_without_thermal_terms_by_ωB97M-V_kJ_per_mol": -49.3, "note": "By ωB97M-V, with the thermal terms, it lies under a neighbouring minimum, and so is no barrier from that side.", "centre": "Si2", "centre's_charge": 2.01, "centre's_neighbours": [{"atoms": "Si2–O5", "group": "O(Si), which leaves", "length_ang": 1.662, "bond_order": 0.67, "charge": -1.02, "hydrogen_bonds_accepted": 1}, {"atoms": "Si2–F1", "group": "F", "length_ang": 1.636, "bond_order": 0.61, "charge": -0.59, "hydrogen_bonds_accepted": 0, "angle_from_the_leaving_atom": 120}, {"atoms": "Si2–F3", "group": "F", "length_ang": 1.683, "bond_order": 0.52, "charge": -0.64, "hydrogen_bonds_accepted": 0, "angle_from_the_leaving_atom": 92}, {"atoms": "Si2–F4", "group": "F", "length_ang": 1.695, "bond_order": 0.51, "charge": -0.64, "hydrogen_bonds_accepted": 0, "angle_from_the_leaving_atom": 93}, {"atoms": "Si2–O10", "group": "OH₂", "length_ang": 1.709, "bond_order": 0.6, "charge": -0.78, "hydrogen_bonds_accepted": 0, "angle_from_the_leaving_atom": 118}], "other_changing_bonds": [{"atoms": "O7–H21", "length_ang": 1.239, "bond_order": 0.39}, {"atoms": "O10–H21", "length_ang": 1.177, "bond_order": 0.44}]}, {"point": "intermediate 2", "what": "an adduct", "molecules": "Si₂H₄O₂F₃⁻ + H₃O⁺ + 3 H₂O", "free_energy_at_25_C_kJ_per_mol": {"ωB97M-V": 7.2, "PBE0-D3(BJ)": 6.6, "r²SCAN-D4": -2.9, "LC-ωPBE-D3(BJ)": 6.3, "CCSD(T)": 21.3, "ωB97M-V in C-PCM": 22.1}, "energy_without_thermal_terms_by_ωB97M-V_kJ_per_mol": -63.4, "centre": "Si2", "centre's_charge": 2.0, "centre's_neighbours": [{"atoms": "Si2–O5", "group": "O(Si), which leaves", "length_ang": 1.67, "bond_order": 0.66, "charge": -1.01, "hydrogen_bonds_accepted": 1}, {"atoms": "Si2–F1", "group": "F", "length_ang": 1.704, "bond_order": 0.49, "charge": -0.62, "hydrogen_bonds_accepted": 1, "angle_from_the_leaving_atom": 90}, {"atoms": "Si2–F3", "group": "F", "length_ang": 1.713, "bond_order": 0.5, "charge": -0.64, "hydrogen_bonds_accepted": 0, "angle_from_the_leaving_atom": 91}, {"atoms": "Si2–F4", "group": "F", "length_ang": 1.638, "bond_order": 0.6, "charge": -0.6, "hydrogen_bonds_accepted": 0, "angle_from_the_leaving_atom": 118}, {"atoms": "Si2–O9", "group": "OH", "length_ang": 1.674, "bond_order": 0.69, "charge": -0.88, "hydrogen_bonds_accepted": 1, "angle_from_the_leaving_atom": 121}]}, {"point": "saddle 3", "what": "Between the two ends of its descents, Si2–O5 breaks and H24 moves from O10 to O5.", "unstable_mode_per_cm": "88i", "that_mode_mostly_changes": ["Si2–O5"], "free_energy_at_25_C_kJ_per_mol": {"ωB97M-V": 32.4, "PBE0-D3(BJ)": 36.6, "r²SCAN-D4": 27.5, "LC-ωPBE-D3(BJ)": 38.3, "CCSD(T)": 40.8, "ωB97M-V in C-PCM": 39.6}, "energy_without_thermal_terms_by_ωB97M-V_kJ_per_mol": -20.6, "centre": "Si2", "centre's_charge": 2.07, "centre's_neighbours": [{"atoms": "Si2–O5", "group": "OH(Si), which leaves", "length_ang": 2.474, "bond_order": 0.14, "charge": -0.89, "hydrogen_bonds_accepted": 0}, {"atoms": "Si2–F1", "group": "F", "length_ang": 1.598, "bond_order": 0.63, "charge": -0.57, "hydrogen_bonds_accepted": 0, "angle_from_the_leaving_atom": 77}, {"atoms": "Si2–F3", "group": "F", "length_ang": 1.614, "bond_order": 0.61, "charge": -0.59, "hydrogen_bonds_accepted": 0, "angle_from_the_leaving_atom": 175}, {"atoms": "Si2–F4", "group": "F", "length_ang": 1.601, "bond_order": 0.62, "charge": -0.57, "hydrogen_bonds_accepted": 1, "angle_from_the_leaving_atom": 78}, {"atoms": "Si2–O11", "group": "OH", "length_ang": 1.589, "bond_order": 0.86, "charge": -0.93, "hydrogen_bonds_accepted": 0, "angle_from_the_leaving_atom": 83}]}, {"point": "the products' complex", "molecules": "SiH₂O₂F₃⁻ + SiH₄O + H₃O⁺ + 2 H₂O", "free_energy_at_25_C_kJ_per_mol": {"ωB97M-V": 18.3, "PBE0-D3(BJ)": 15.0, "r²SCAN-D4": 8.6, "LC-ωPBE-D3(BJ)": 14.4, "CCSD(T)": 32.0, "ωB97M-V in C-PCM": 32.8}, "energy_without_thermal_terms_by_ωB97M-V_kJ_per_mol": -46.7, "centre": "Si2", "centre's_charge": 2.02, "centre's_neighbours": [{"atoms": "Si2–O5", "group": "OH(Si), which leaves", "length_ang": 3.759, "bond_order": 0, "charge": -0.9, "hydrogen_bonds_accepted": 1}, {"atoms": "Si2–F1", "group": "F", "length_ang": 1.682, "bond_order": 0.51, "charge": -0.65, "hydrogen_bonds_accepted": 0}, {"atoms": "Si2–F3", "group": "F", "length_ang": 1.706, "bond_order": 0.51, "charge": -0.65, "hydrogen_bonds_accepted": 0}, {"atoms": "Si2–F4", "group": "F", "length_ang": 1.639, "bond_order": 0.59, "charge": -0.6, "hydrogen_bonds_accepted": 0}, {"atoms": "Si2–O7", "group": "OH", "length_ang": 1.685, "bond_order": 0.66, "charge": -0.86, "hydrogen_bonds_accepted": 1}, {"atoms": "Si2–O8", "group": "OH", "length_ang": 1.679, "bond_order": 0.67, "charge": -0.88, "hydrogen_bonds_accepted": 1}]}], "barrier": {"at_25_C_kJ_per_mol": {"ωB97M-V": 32.4, "PBE0-D3(BJ)": 36.6, "r²SCAN-D4": 30.5, "LC-ωPBE-D3(BJ)": 38.3, "CCSD(T)": 40.8, "ωB97M-V in C-PCM": 39.6}, "range_over_the_methods_kJ_per_mol": 10.3, "that_range_as_percent_of_ωB97M-V's_barrier": 32, "by_ωB97M-V_it_runs": "from the separate reactants to saddle 3", "its_parts_by_ωB97M-V_kJ_per_mol": {"energy_in_a_vacuum": 5.4, "the_continuum": -26.0, "zero_point_energy": 3.8, "thermal_enthalpy": 0.1, "minus_T_times_entropy": 49.2}, "the_same_rise_by_the_structures'_B3LYP-D4_kJ_per_mol": 36.2}, "rates": [{"celsius": 25, "barrier_by_ωB97M-V_kJ_per_mol": 32.4, "log10_of_the_rate_per_second_in_pure_water": {"ωB97M-V": 7.1, "PBE0-D3(BJ)": 6.4, "r²SCAN-D4": 7.5, "LC-ωPBE-D3(BJ)": 6.1, "CCSD(T)": 5.6, "ωB97M-V in C-PCM": 5.9}}, {"celsius": 80, "barrier_by_ωB97M-V_kJ_per_mol": 41.8, "log10_of_the_rate_per_second_in_pure_water": {"ωB97M-V": 6.7, "PBE0-D3(BJ)": 6.1, "r²SCAN-D4": 7.1, "LC-ωPBE-D3(BJ)": 5.8, "CCSD(T)": 5.4, "ωB97M-V in C-PCM": 5.6}}, {"celsius": 160, "barrier_by_ωB97M-V_kJ_per_mol": 55.5, "log10_of_the_rate_per_second_in_pure_water": {"ωB97M-V": 6.3, "PBE0-D3(BJ)": 5.8, "r²SCAN-D4": 6.6, "LC-ωPBE-D3(BJ)": 5.6, "CCSD(T)": 5.3, "ωB97M-V in C-PCM": 5.4}}], "another_path": {"mechanism": "associative: the centre takes a new group, and the bond breaks afterwards", "points": ["the reactants' complex", "saddle 1", "intermediate 1", "saddle 2", "intermediate 2", {"point": "saddle 4", "what": "Between the two ends of its descents, H24 moves from O10 to O5.", "unstable_mode_per_cm": "463i", "that_mode_mostly_changes": ["O10–H24", "O5–H24"], "free_energy_at_25_C_kJ_per_mol": {"ωB97M-V": 27.5, "PBE0-D3(BJ)": 26.3, "r²SCAN-D4": 16.1, "LC-ωPBE-D3(BJ)": 25.9, "CCSD(T)": 41.3, "ωB97M-V in C-PCM": 37.4}, "energy_without_thermal_terms_by_ωB97M-V_kJ_per_mol": -32.8, "note": "By ωB97M-V, with the thermal terms, it lies under a neighbouring minimum, and so is no barrier from that side.", "centre": "Si2", "centre's_charge": 2.02, "centre's_neighbours": [{"atoms": "Si2–O5", "group": "OH(Si), which leaves", "length_ang": 1.841, "bond_order": 0.45, "charge": -0.91, "hydrogen_bonds_accepted": 0}, {"atoms": "Si2–F1", "group": "F", "length_ang": 1.637, "bond_order": 0.58, "charge": -0.59, "hydrogen_bonds_accepted": 0, "angle_from_the_leaving_atom": 87}, {"atoms": "Si2–F3", "group": "F", "length_ang": 1.672, "bond_order": 0.55, "charge": -0.63, "hydrogen_bonds_accepted": 0, "angle_from_the_leaving_atom": 175}, {"atoms": "Si2–F4", "group": "F", "length_ang": 1.631, "bond_order": 0.6, "charge": -0.6, "hydrogen_bonds_accepted": 0, "angle_from_the_leaving_atom": 87}, {"atoms": "Si2–O11", "group": "OH", "length_ang": 1.643, "bond_order": 0.74, "charge": -0.91, "hydrogen_bonds_accepted": 1, "angle_from_the_leaving_atom": 93}], "other_changing_bonds": [{"atoms": "O5–H24", "length_ang": 1.18, "bond_order": 0.44}, {"atoms": "O10–H24", "length_ang": 1.236, "bond_order": 0.39}]}, {"point": "intermediate 3", "what": "an adduct", "molecules": "Si₂H₅O₂F₃ + 4 H₂O", "free_energy_at_25_C_kJ_per_mol": {"ωB97M-V": 27.7, "PBE0-D3(BJ)": 28.5, "r²SCAN-D4": 19.9, "LC-ωPBE-D3(BJ)": 27.7, "CCSD(T)": 39.5, "ωB97M-V in C-PCM": 35.8}, "energy_without_thermal_terms_by_ωB97M-V_kJ_per_mol": -36.0, "centre": "Si2", "centre's_charge": 2.02, "centre's_neighbours": [{"atoms": "Si2–O5", "group": "OH(Si), which leaves", "length_ang": 1.893, "bond_order": 0.4, "charge": -0.86, "hydrogen_bonds_accepted": 0}, {"atoms": "Si2–F1", "group": "F", "length_ang": 1.631, "bond_order": 0.59, "charge": -0.58, "hydrogen_bonds_accepted": 0, "angle_from_the_leaving_atom": 85}, {"atoms": "Si2–F3", "group": "F", "length_ang": 1.662, "bond_order": 0.56, "charge": -0.63, "hydrogen_bonds_accepted": 0, "angle_from_the_leaving_atom": 175}, {"atoms": "Si2–F4", "group": "F", "length_ang": 1.625, "bond_order": 0.6, "charge": -0.59, "hydrogen_bonds_accepted": 0, "angle_from_the_leaving_atom": 86}, {"atoms": "Si2–O11", "group": "OH", "length_ang": 1.634, "bond_order": 0.76, "charge": -0.91, "hydrogen_bonds_accepted": 1, "angle_from_the_leaving_atom": 91}]}, {"point": "saddle 5", "what": "Between the two ends of its descents, Si2–O5 breaks.", "unstable_mode_per_cm": "50i", "that_mode_mostly_changes": ["Si2–O5"], "free_energy_at_25_C_kJ_per_mol": {"ωB97M-V": 33.4, "PBE0-D3(BJ)": 35.6, "r²SCAN-D4": 27.4, "LC-ωPBE-D3(BJ)": 38.0, "CCSD(T)": 43.6, "ωB97M-V in C-PCM": 39.1}, "energy_without_thermal_terms_by_ωB97M-V_kJ_per_mol": -25.9, "centre": "Si2", "centre's_charge": 2.08, "centre's_neighbours": [{"atoms": "Si2–O5", "group": "OH(Si), which leaves", "length_ang": 2.476, "bond_order": 0.14, "charge": -0.89, "hydrogen_bonds_accepted": 0}, {"atoms": "Si2–F1", "group": "F", "length_ang": 1.596, "bond_order": 0.64, "charge": -0.57, "hydrogen_bonds_accepted": 0, "angle_from_the_leaving_atom": 76}, {"atoms": "Si2–F3", "group": "F", "length_ang": 1.614, "bond_order": 0.62, "charge": -0.59, "hydrogen_bonds_accepted": 0, "angle_from_the_leaving_atom": 173}, {"atoms": "Si2–F4", "group": "F", "length_ang": 1.595, "bond_order": 0.64, "charge": -0.57, "hydrogen_bonds_accepted": 0, "angle_from_the_leaving_atom": 77}, {"atoms": "Si2–O11", "group": "OH", "length_ang": 1.594, "bond_order": 0.83, "charge": -0.92, "hydrogen_bonds_accepted": 1, "angle_from_the_leaving_atom": 83}]}, "the products' complex"], "barrier_at_25_C_kJ_per_mol": {"ωB97M-V": 33.4, "PBE0-D3(BJ)": 35.6, "r²SCAN-D4": 30.3, "LC-ωPBE-D3(BJ)": 38.0, "CCSD(T)": 43.6, "ωB97M-V in C-PCM": 39.1}}, "other_minima": [{"point": "intermediate 4", "what": "an adduct", "molecules": "Si₂H₇O₃F₃ + 3 H₂O", "free_energy_at_25_C_kJ_per_mol": {"ωB97M-V": 4.0, "PBE0-D3(BJ)": 14.8, "r²SCAN-D4": 2.3, "LC-ωPBE-D3(BJ)": 4.2, "CCSD(T)": 19.6, "ωB97M-V in C-PCM": 16.9}, "energy_without_thermal_terms_by_ωB97M-V_kJ_per_mol": -61.9, "centre": "Si2", "centre's_charge": 1.96, "centre's_neighbours": [{"atoms": "Si2–O5", "group": "O(Si), which leaves", "length_ang": 1.698, "bond_order": 0.6, "charge": -1.05, "hydrogen_bonds_accepted": 0}, {"atoms": "Si2–F1", "group": "F", "length_ang": 1.685, "bond_order": 0.52, "charge": -0.64, "hydrogen_bonds_accepted": 0, "angle_from_the_leaving_atom": 170}, {"atoms": "Si2–F3", "group": "F", "length_ang": 1.675, "bond_order": 0.54, "charge": -0.64, "hydrogen_bonds_accepted": 0, "angle_from_the_leaving_atom": 95}, {"atoms": "Si2–F4", "group": "F", "length_ang": 1.683, "bond_order": 0.53, "charge": -0.63, "hydrogen_bonds_accepted": 0, "angle_from_the_leaving_atom": 95}, {"atoms": "Si2–O7", "group": "OH₂", "length_ang": 1.927, "bond_order": 0.38, "charge": -0.7, "hydrogen_bonds_accepted": 0, "angle_from_the_leaving_atom": 87}, {"atoms": "Si2–O9", "group": "OH₂", "length_ang": 1.868, "bond_order": 0.42, "charge": -0.7, "hydrogen_bonds_accepted": 0, "angle_from_the_leaving_atom": 87}]}], "net_reaction": {"about": "That bond's reaction with the neutral reagent, between separate molecules in the continuum with no explicit water, each at 1 mol/L but for water, which is pure. Against eight measured equilibria, ωB97M-V's net reactions are 28 kJ/mol (109%) too favourable for the four in which HF replaces a borate's OH, and 6 (47%) off on average for the rest.", "smiles": "F[Si](F)(F)O[SiH3] + O >> O[SiH3] + O[Si](F)(F)F", "free_energy_at_25_C_kJ_per_mol": {"ωB97M-V": 1.5, "PBE0-D3(BJ)": 1.7, "r²SCAN-D4": 0.1, "LC-ωPBE-D3(BJ)": 3.7, "CCSD(T)": 4.0, "ωB97M-V in C-PCM": 2.2}, "energy_without_thermal_terms_by_ωB97M-V_kJ_per_mol": 16.2}, "other_saddles_or_held_points": {"about": "These are the structures' own B3LYP-D4 energies, with no thermal terms, above the reactants' complex. None is on the paths above.", "list": [{"between": ["intermediate 4", "intermediate 1"], "is_a_saddle": true, "energy_kJ_per_mol": -5.3, "changing_bonds_ang": ["Si–O 2.93"]}, {"between": ["intermediate 4", "intermediate 2"], "is_a_saddle": true, "energy_kJ_per_mol": -0.4, "changing_bonds_ang": ["Si–O 2.89", "O–H 1.46", "O–H 1.05"]}, {"between": ["an adduct", "an adduct"], "is_a_saddle": true, "energy_kJ_per_mol": 3.3, "changing_bonds_ang": ["O–H 1.23", "O–H 1.19"]}, {"between": ["intermediate 4", "an adduct"], "is_a_saddle": true, "energy_kJ_per_mol": 6.4, "changing_bonds_ang": ["O–H 1.21", "O–H 1.21"]}, {"between": ["intermediate 2", "an adduct"], "is_a_saddle": true, "energy_kJ_per_mol": 7.2, "changing_bonds_ang": ["Si–O 2.69"]}, {"between": ["the products' complex", "an adduct"], "is_a_saddle": true, "energy_kJ_per_mol": 12.0, "changing_bonds_ang": ["Si–O 2.90"]}]}, "starts_in_the_search": 9343, "series": ["Si–OSiH₃, with OH or F on the centre, in which what changes is the number of F groups on the centre", "Si–OSiH₃, with F or OSiH₃ on the centre, in which what changes is the number of OSiH₃ groups on the centre", "SiF₃ bound to another Si through O, in which what changes is the group that leaves", "Si–OSiH₃, with F or CH₃ on the centre, in which what changes is the number of CH₃ groups on the centre", "SiF₃ bound to SiH₃ through a bridge, in which what changes is the bridge", "SiF₃–OSiH₃ with each etchant"], "structures_ang": {"the separate cluster": ["F -0.840 -1.371 2.127", "Si -1.008 -0.107 1.184", "F -0.867 1.173 2.108", "F -2.503 -0.129 0.655", "O 0.038 -0.112 0.014", "Si 1.081 0.096 -1.262", "H 1.416 1.532 -1.351", "H 0.395 -0.367 -2.486", "H 2.287 -0.714 -0.989"], "the reactants' complex": ["F -1.253 -0.939 0.324", "Si -0.601 -2.230 -0.323", "F -0.671 -2.135 -1.904", "F -1.624 -3.399 0.039", "O 0.812 -2.628 0.260", "Si 2.442 -2.376 0.479", "O 1.372 1.529 1.158", "O -2.802 1.886 -0.094", "O -1.251 1.167 -2.228", "O -1.139 2.107 2.059", "O 0.956 0.044 -1.062", "H 3.094 -2.197 -0.835", "H 2.955 -3.591 1.147", "H 2.642 -1.194 1.342", "H 1.160 0.611 -0.272", "H 0.469 1.717 1.525", "H -1.764 2.022 1.293", "H -3.229 2.729 -0.307", "H -2.256 1.662 -0.890", "H -0.969 1.929 -2.756", "H -1.459 1.473 2.718", "H 1.790 0.939 1.804", "H -0.416 0.789 -1.852", "H 1.743 0.084 -1.625"], "saddle 1": ["F -1.346 -0.865 0.371", "Si -0.461 -2.118 -0.079", "F -1.483 -3.283 0.410", "F -0.476 -2.474 -1.637", "O 0.840 -2.473 0.774", "Si 2.399 -2.309 1.301", "O 1.286 1.470 0.835", "O -2.683 2.230 -0.732", "O -1.118 0.941 -2.570", "O -1.177 2.350 1.537", "O 0.725 -0.384 -0.937", "H 2.485 -1.128 2.190", "H 3.297 -2.137 0.136", "H 2.744 -3.541 2.042", "H 0.991 0.324 -0.268", "H 1.685 1.084 1.630", "H -1.193 3.274 1.829", "H -3.480 1.689 -0.625", "H -2.143 1.761 -1.417", "H -0.651 1.564 -3.148", "H -1.750 2.324 0.728", "H 0.401 1.816 1.129", "H -0.413 0.492 -2.052", "H 1.521 -0.605 -1.447"], "intermediate 1": ["F -0.837 -3.226 1.208", "Si -0.421 -1.722 0.727", "F 0.476 -1.528 2.130", "F -1.472 -1.876 -0.586", "O 0.906 -1.492 -0.238", "Si 1.176 -1.680 -1.866", "O 1.699 1.223 0.506", "O -2.421 1.139 -0.504", "O -0.159 1.503 2.511", "O -1.325 -0.324 1.190", "O -0.108 2.174 -1.391", "H 0.805 -3.047 -2.298", "H 0.413 -0.678 -2.646", "H 2.626 -1.464 -2.074", "H -2.874 0.669 -1.222", "H 2.625 1.507 0.489", "H -0.887 0.360 1.832", "H -1.604 1.543 -0.914", "H 0.167 1.267 3.394", "H 0.640 1.535 1.931", "H -1.859 0.223 0.458", "H 1.713 0.257 0.352", "H 0.147 1.778 -2.238", "H 0.574 1.861 -0.751"], "saddle 2": ["F -1.313 -3.174 0.992", "Si -0.701 -1.711 0.590", "F -0.107 -1.547 2.156", "F -1.426 -1.862 -0.934", "O 0.825 -1.594 -0.059", "Si 1.423 -1.845 -1.587", "O -2.067 1.168 -1.079", "O 1.633 1.048 0.798", "O -0.583 1.552 2.385", "O -1.588 -0.265 0.802", "O 0.345 2.106 -1.409", "H 1.092 -3.210 -2.059", "H 0.897 -0.840 -2.539", "H 2.893 -1.697 -1.485", "H 2.564 1.253 0.976", "H -1.157 1.579 -1.256", "H -1.277 0.361 1.534", "H 1.593 0.081 0.657", "H -0.448 1.331 3.320", "H 0.309 1.489 1.971", "H -1.879 0.407 -0.119", "H -2.654 1.893 -0.807", "H 0.757 1.724 -2.199", "H 0.868 1.752 -0.649"], "intermediate 2": ["F -1.091 1.222 -0.262", "Si 0.046 1.605 0.947", "F 1.168 2.052 2.163", "F -0.875 2.893 1.364", "O -0.254 0.146 1.703", "Si 0.331 -0.484 3.127", "O 1.964 -0.558 -1.572", "O -1.443 0.641 -2.892", "O 1.225 1.730 -0.235", "O -1.445 -1.817 0.127", "O -0.312 -1.554 -2.152", "H -0.038 0.372 4.278", "H -0.318 -1.808 3.271", "H 1.799 -0.663 3.073", "H 2.480 -0.319 -2.358", "H 0.637 -1.199 -1.948", "H -2.385 0.590 -3.118", "H -1.410 1.027 -1.990", "H 2.076 2.043 0.106", "H -1.070 -1.098 0.689", "H -0.755 -1.725 -1.237", "H -1.248 -2.643 0.596", "H -0.810 -0.751 -2.542", "H 1.727 0.299 -1.137"], "saddle 3": ["F -2.117 -1.280 -2.160", "Si -0.524 -1.182 -2.077", "F -0.118 -1.994 -3.412", "F -0.028 0.280 -2.502", "O -1.279 0.201 -0.170", "Si -2.753 0.960 -0.128", "O 2.455 1.405 -1.396", "O -0.175 -1.909 1.624", "O 1.880 -0.396 2.690", "O 0.809 1.414 0.825", "O 0.261 -1.966 -0.940", "H -2.755 1.961 0.968", "H -3.034 1.645 -1.414", "H -3.799 -0.059 0.118", "H 2.817 2.262 -1.672", "H 1.800 1.180 -2.078", "H -0.925 -1.292 1.656", "H 0.563 -1.418 2.058", "H 2.784 -0.711 2.527", "H 1.855 -0.171 3.634", "H 1.447 1.457 0.074", "H 1.229 0.826 1.489", "H 0.088 -1.890 0.053", "H -0.481 0.677 0.232"], "the products' complex": ["F 1.379 -0.312 2.236", "Si 0.390 -1.663 2.073", "F -0.597 -3.044 1.900", "F 1.106 -2.355 3.375", "O -1.189 1.491 0.774", "Si -2.252 1.275 -0.484", "O 1.054 -1.924 0.547", "O -0.954 -0.686 2.312", "O 0.597 -0.302 -3.201", "O 1.957 -0.085 -1.006", "O 1.377 2.131 0.107", "H -2.166 2.498 -1.311", "H -3.636 1.091 0.018", "H -1.877 0.089 -1.297", "H 0.696 -2.685 0.066", "H 1.614 -0.817 -0.380", "H -1.799 -1.160 2.294", "H -1.089 0.728 1.407", "H 0.780 0.410 -3.836", "H -0.356 -0.236 -3.020", "H 1.422 -0.151 -1.871", "H 1.742 0.831 -0.573", "H 1.369 2.879 -0.510", "H 0.434 1.998 0.381"], "saddle 4": ["F -1.707 -0.702 -2.720", "Si -0.305 -0.747 -1.875", "F 0.236 -2.026 -2.807", "F 0.954 0.167 -2.363", "O -0.919 0.747 -0.991", "Si -2.503 1.287 -0.838", "O 2.370 -1.883 0.623", "O -0.996 -0.588 1.882", "O 1.632 0.299 2.033", "O 0.739 1.990 0.252", "O -0.190 -1.612 -0.483", "H -2.476 2.303 0.237", "H -2.957 1.902 -2.104", "H -3.381 0.158 -0.468", "H 1.516 -1.904 0.134", "H 3.046 -1.733 -0.055", "H -1.195 -1.300 2.509", "H -0.114 -0.250 2.153", "H 2.234 0.565 2.744", "H 2.044 -0.483 1.576", "H 1.453 2.289 -0.335", "H 1.157 1.384 0.942", "H -0.542 -1.210 0.355", "H -0.095 1.349 -0.398"], "intermediate 3": ["F -1.789 -0.803 -2.619", "Si -0.338 -0.758 -1.876", "F 0.257 -1.961 -2.855", "F 0.769 0.305 -2.409", "O -1.075 0.692 -0.907", "Si -2.694 1.173 -0.795", "O 2.626 -1.724 0.270", "O -0.642 -0.819 2.000", "O 1.884 0.303 1.917", "O 0.574 2.044 0.362", "O -0.061 -1.592 -0.498", "H -2.712 2.214 0.254", "H -3.145 1.724 -2.088", "H -3.508 0.006 -0.397", "H 2.858 -2.561 0.700", "H 1.704 -1.844 -0.049", "H -1.329 -0.153 2.151", "H 0.209 -0.355 2.168", "H 2.533 0.562 2.587", "H 2.292 -0.431 1.388", "H 1.184 2.494 -0.243", "H 1.136 1.449 0.931", "H -0.375 -1.237 0.378", "H -0.356 1.272 -0.367"], "saddle 5": ["F -1.683 -0.798 -2.559", "Si -0.119 -0.503 -2.450", "F 0.400 -1.153 -3.833", "F 0.235 1.026 -2.733", "O -1.073 0.675 -0.492", "Si -2.583 0.496 0.167", "O 2.928 0.220 -0.273", "O 0.043 -2.071 0.995", "O 0.116 -0.066 2.815", "O 0.967 1.684 0.884", "O 0.732 -1.262 -1.337", "H -3.590 0.988 -0.802", "H -2.853 -0.934 0.456", "H -2.668 1.280 1.423", "H 2.304 -0.378 -0.733", "H 3.448 0.632 -0.980", "H -0.859 -2.426 1.003", "H 0.054 -1.364 1.694", "H 0.782 -0.208 3.504", "H 0.475 0.657 2.249", "H 1.122 2.640 0.911", "H 1.767 1.273 0.462", "H 0.399 -1.516 -0.405", "H -0.346 1.109 0.035"], "intermediate 4": ["F 1.276 -2.489 -0.172", "Si 1.150 -1.010 0.624", "F 2.809 -0.783 0.616", "F 1.153 -1.767 2.127", "O 0.783 0.529 1.241", "Si 0.370 1.147 2.691", "O -0.749 -1.328 0.538", "O -0.196 -1.605 -2.977", "O 1.033 -0.259 -1.082", "O -0.134 2.154 -1.279", "O -2.219 0.663 -0.231", "H 0.072 2.590 2.504", "H 1.470 1.024 3.684", "H -0.839 0.491 3.255", "H -1.343 -0.555 0.247", "H -1.010 -2.113 0.030", "H -1.018 -1.984 -2.626", "H 0.310 -2.370 -3.295", "H 0.655 0.661 -1.135", "H 0.591 -0.808 -1.800", "H 0.234 2.856 -0.717", "H -0.196 2.539 -2.168", "H -1.570 1.306 -0.598", "H -2.634 1.114 0.520"]}, "run_times": ["search by a learned potential (OrbMol-v2) plus a model of solvation (24 atoms): 811 s on 32 vCPUs (AMD EPYC).", "convergence of saddles, with the descents to their ends, by B3LYP-D4 in C-PCM water, in PySCF, 10 runs (24 atoms): 209 to 932 s each on 8 vCPUs (AMD EPYC, Intel Xeon).", "relaxation of the lowest candidates by B3LYP-D4 in C-PCM water, in PySCF, 7 runs (24 atoms): 335 to 464 s each on 8 vCPUs (AMD EPYC, Intel Xeon).", "vibrations by B3LYP-D4 in C-PCM water, in PySCF, 11 runs (24 atoms): 491 to 928 s each on 16 vCPUs (AMD EPYC, Intel Xeon).", "def2-TZVPD single points in PySCF, in four functionals in SMD water, and in ωB97M-V also in C-PCM and a vacuum, 21 runs (3 to 24 atoms): 18 to 993 s each on 4 vCPUs (AMD EPYC, Intel Xeon).", "search by a learned potential (OrbMol-v2) plus a model of solvation, 4 runs (3 to 9 atoms): 10 to 175 s each on 4 vCPUs (AMD EPYC).", "relaxation of the lowest candidates by B3LYP-D4 in C-PCM water, in PySCF, 5 runs (3 to 15 atoms): 16 to 165 s each on 4 vCPUs (AMD EPYC).", "vibrations by B3LYP-D4 in C-PCM water, in PySCF, 5 runs (3 to 15 atoms): 7 to 242 s each on 4 vCPUs (AMD EPYC).", "search by a learned potential (OrbMol-v2) plus a model of solvation (15 atoms): 538 s on 16 vCPUs (AMD EPYC)."]}